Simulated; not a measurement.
{"formula": "La2AuS4", "space_group": "P2_1/c", "property": "spin–orbit splittings at the band edges", "method": {"name": "r²SCAN with spin–orbit coupling", "program": "dft", "known_error": "In our tests on 11 semiconductors with no atom heavier than tellurium, r²SCAN's split-off energies were typically 5% under the measured ones (in Carrier and Wei, arXiv:cond-mat/0403409), while its gaps are usually too narrow, and its spin splittings have had only one test against measurement (Sakano et al., arXiv:1205.3005)."}, "notes": ["The bands, and so the gap, were made self-consistent with spin–orbit coupling, with no atom moved.", "The crystal has an inversion, which with time reversal keeps every level twofold, so no band's spins are split.", "Coordinates of k are in the reciprocal axes of the conventional cell.", "The remaining notes are on the crystal's structure and ground state.", "The gap in r²SCAN is typically 20 to 30% too narrow, by our tests."], "values": {"r²SCAN_gap_without_the_coupling_eV": 1.92, "r²SCAN_gap_with_the_coupling_eV": 1.89, "valence_top_at": "near k = (0.4, 0.46, 0.06)", "conduction_bottom_at": "near k = (0, 0.46, 0)", "valence_spin_splitting_meV": 0, "valence_spin_splitting_coefficient_α_eV_Å": 0, "conduction_spin_splitting_meV": 0, "conduction_spin_splitting_coefficient_α_eV_Å": 0}, "structure": {"cell": {"a": 8.01, "b": 7.596, "c": 10.95, "beta": 102.6}, "sites": [["La", "4e", 0.0457, 0.1991, 0.3465], ["La", "4e", 0.4392, 0.1413, 0.16], ["Au", "4e", 0.3468, 0.5925, 0.0547], ["S", "4e", 0.1063, 0.5436, 0.4678], ["S", "4e", 0.1561, 0.1103, 0.6119], ["S", "4e", 0.2551, 0.6079, 0.7951], ["S", "4e", 0.4284, 0.1973, 0.8998]], "relaxed_in": "r²SCAN", "starting_structure": "a guess, made by putting other elements into another crystal's structure, and relaxing or resizing it with learned potentials"}, "ground_state": {"method": "r²SCAN", "program": "dft", "energy_above_hull_meV_per_atom": 40, "magnetic_order": "none"}, "notes_on_the_results": {"notes": ["Without the coupling, neither edge is a threefold level that lies clear of the other bands, so no split-off energy is given."]}, "run_times": {"this_property": ["r²SCAN+SOC single point with band energies (28 atoms, 18 k-points, with a search for the band edges over many further k-points): 55 s on 16 vCPUs (AMD EPYC)."]}}